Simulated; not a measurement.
{"formula": "Cu2GaAlS4", "space_group": "I-4", "property": "Seebeck coefficient against doping and temperature", "of": {"carriers": "holes"}, "method": {"name": "Boltzmann equation at a constant relaxation time, on r²SCAN's bands with spin–orbit coupling", "program": "The DFT code and BoltzTraP2 26.3.1"}, "notes": ["BoltzTraP2 interpolated the bands from 144 k-points that symmetry leaves distinct, and misses further points near the edges by about 2 meV.", "Each mass is that of one parabolic band with as many holes and the same conductivity or Seebeck coefficient.", "The values without an axis are for grains of all orientations side by side.", "While one sign of carrier conducts, the coefficient depends on how the relaxation time changes with energy, and not on its length. The second set of values has scattering in proportion to the density of states, which in doped crystals missed measurements by more, nearly always falling short, and sometimes had the wrong sign.", "Doping only moves the Fermi level in the static crystal's bands, which is crude at 10²¹ per cm³. Phonon drag and polarons are left out, and whether the crystal can be so doped or so heated isn't calculated.", "The remaining notes are on the crystal's structure and ground state.", "r²SCAN puts Cu's and Ag's filled d levels too high, so such a compound's gap is typically 0.6 to 1.1 eV too narrow, and can close."], "caution": "Some of these results are doubtful; see the notes after them.", "structure": {"cell": {"a": 5.308, "c": 10.49}, "sites": [["Cu", "2a", 0, 0, 0], ["Cu", "2c", 0, 0.5, 0.25], ["Ga", "2b", 0, 0, 0.5], ["Al", "2d", 0, 0.5, 0.75], ["S", "8g", 0.2466, 0.2521, 0.626]], "relaxed_in": "r²SCAN", "starting_structure": "a calculated one from the Materials Project"}, "values": {"net_doping_per_cm3": [1e+18, 1e+19, 1e+20, 1e+21], "seebeck_coefficient_microvolt_per_K": {"300 K": [548, 354, 192, 92], "600 K": [704, 507, 317, 160], "900 K": [781, 583, 388, 206]}, "seebeck_coefficient_with_scattering_by_density_of_states_microvolt_per_K": {"300 K": [433, 241, 89, 27], "600 K": [573, 376, 191, 62], "900 K": [658, 461, 268, 106]}, "seebeck_coefficient_by_axis_microvolt_per_K": {"a": {"300 K": [564, 369, 200, 92], "600 K": [709, 512, 320, 160], "900 K": [783, 585, 389, 207]}, "c": {"300 K": [527, 334, 180, 91], "600 K": [696, 499, 311, 160], "900 K": [778, 580, 385, 206]}}, "conductivity_over_relaxation_time_1e18_per_ohm_m_s": {"300 K": [0.023, 0.22, 2.0, 17], "600 K": [0.018, 0.18, 1.7, 15], "900 K": [0.014, 0.14, 1.4, 13]}, "conductivity_over_relaxation_time_by_axis_1e18_per_ohm_m_s": {"a": {"300 K": [0.019, 0.19, 1.9, 16], "600 K": [0.016, 0.16, 1.6, 14], "900 K": [0.013, 0.13, 1.3, 12]}, "c": {"300 K": [0.029, 0.29, 2.4, 19], "600 K": [0.02, 0.2, 2.0, 17], "900 K": [0.016, 0.16, 1.6, 14]}}, "undoped_seebeck_coefficient_microvolt_per_K": {"900 K": -713}, "undoped_seebeck_coefficient_with_scattering_by_density_of_states_microvolt_per_K": {"900 K": -936}, "undoped_seebeck_coefficient_by_axis_microvolt_per_K": {"a": {"900 K": -735}, "c": {"900 K": -667}}, "undoped_conductivity_over_relaxation_time_1e18_per_ohm_m_s": {"900 K": 0.00017}, "undoped_conductivity_over_relaxation_time_by_axis_1e18_per_ohm_m_s": {"a": {"900 K": 0.00017}, "c": {"900 K": 0.00017}}, "undoped_carriers_of_each_sign_per_cm3": {"900 K": 1600000000000000.0}, "fermi_level_below_the_valence_band_top_eV": {"300 K": [-0.09, -0.03, 0.04, 0.17], "600 K": [-0.27, -0.15, -0.02, 0.13], "900 K": [-0.48, -0.3, -0.12, 0.08]}, "conductivity_mass_in_electron_masses": {"300 K": [1.2, 1.3, 1.4, 1.7], "600 K": [1.6, 1.6, 1.6, 1.9], "900 K": [2.0, 2.0, 2.0, 2.2]}, "seebeck_mass_in_electron_masses": {"300 K": [1.5, 1.6, 1.9, 3.2], "600 K": [2.6, 2.6, 2.7, 3.4], "900 K": [3.1, 3.1, 3.1, 3.4]}, "highest_power_factor_over_relaxation_time_1e10_W_per_m_K2_s": {"300 K": 14, "600 K": 39, "900 K": 55}, "doping_at_that_power_factor_per_cm3": {"300 K": 1e+21, "600 K": 1e+21, "900 K": 1e+21}, "seebeck_coefficient_at_that_power_factor_microvolt_per_K": {"300 K": 92, "600 K": 160, "900 K": 206}, "with_a_coefficient_of_at_least_100_microvolt_per_K": {"highest_power_factor_over_relaxation_time_1e10_W_per_m_K2_s": {"300 K": 13}, "doping_at_that_power_factor_per_cm3": {"300 K": 8e+20}, "seebeck_coefficient_at_that_power_factor_microvolt_per_K": {"300 K": 101}}, "gap_of_these_bands_eV": 1.7}, "ground_state": {"method": "r²SCAN", "program": "dft", "energy_above_hull_meV_per_atom": 1, "magnetic_order": "none"}, "notes_on_the_results": {"notes": ["The bands have a gap of 1.70 eV, against a gap of 1.71 eV without spin–orbit coupling.", "Within 0.3 eV of their top, the valence bands have maxima at Γ (one valley), at Γ (one valley, 0.14 eV lower) and at Γ (one valley, 0.17 eV lower).", "The undoped values hang on the gap, and the coefficient above all on the assumption that electrons and holes have the same relaxation time. At 900 K they hold only for a perfect crystal, since a real one's defects can outnumber so few carriers. At 900 K the coefficient can be tens of μV/K off, since the sums count no state over 18 kT from the Fermi level. At 300 and 600 K the gap is too wide for the sums to give them.", "The highest power factor is sought among the dopings of 10¹⁷ to 10²¹ per cm³ that give the coefficient the carriers' own sign, and leave the Fermi level within 0.5 eV of the gap. At 300, 600 and 900 K it is still rising at one of those limits. At 300 K its coefficient is under 100 μV/K in size, so the carriers' own conduction of heat would leave a poor thermoelectric."], "on_the_method": {"known_error": "In our only tests with gaps over 1 eV in r²SCAN, on three oxides and TiCoSb, whose gaps reach 2.2 eV, it fell short of all 14 measured coefficients, typically by a third."}}, "run_times": {"this_property": ["r²SCAN+SOC single point with band energies, 3 runs (8 atoms, 75 k-points): from 9 s (bands at 39 k-points) to 20 s (bands at 100 k-points) on 16 vCPUs (AMD EPYC), summing to 42 s.", "BoltzTraP2, band interpolation and Boltzmann transport (8 atoms, 16 bands, 144 irreducible k-points): 6 s on 4 vCPUs (AMD EPYC).", "BoltzTraP2, band interpolation and search for valleys (8 atoms, 16 bands, 144 irreducible k-points): 3 s on 4 vCPUs (AMD EPYC).", "Together these used 12 vCPU-minutes."]}}